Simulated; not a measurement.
{"formula": "Sc2AsSe", "space_group": "R-3m", "property": "surface energy and work function", "of": {"face": "(1 0 -1 1)", "terminations": ["Se, with Sc at 0.81 Å beneath it as cut", "Sc, with As at 0.84 Å beneath it as cut"]}, "method": {"name": "r²SCAN on a slab", "program": "dft", "known_error": "In our r²SCAN tests, work functions were 0.2 eV too low on average and up to 0.7 (37 faces of 16 crystals), and five elements' mean surface energies within 21% of measurement; compounds' are untested."}, "notes": ["The surface stress is rough: in our test on one face of a metal, it went from 0.8 to 1.9 N/m with the mesh and the thickness.", "The cut breaks 12.0 Sc–Se (2.79 Å) and 8.0 Sc–As (2.68 Å) bonds per nm², for the two new faces together.", "The slab's two sides differ, so its energy and stress are their means, and any pair of numbers is in the order of the terminations.", "The slab is bare and stoichiometric. A learned potential (PET-OMat) chose its cut and starting positions, from which r²SCAN relaxed it, with its middle held. A reconstruction may have been missed, and no other thickness was tried."], "structure": {"cell": {"a": 3.862, "c": 19.055}, "sites": [["Sc", "6c", 0, 0, 0.2548], ["As", "3a", 0, 0, 0], ["Se", "3b", 0, 0, 0.5]], "relaxed_in": "r²SCAN", "starting_structure": "a calculated one from the Alexandria database", "slab": {"atoms": 20, "thickness_A": 16.5, "surface_cell": {"a": 3.86, "b": 6.73, "gamma": 106.7}}}, "values": {"mean_surface_energy_J_per_m2": 1.19, "work_function_eV": [4.55, 3.08], "mean_tensile_surface_stress_averaged_over_directions_N_per_m": 1.0, "outer_atoms_move_out_from_slab_middle_A": [{"Se": -0.07}, {"Sc": -0.31}]}, "ground_state": {"method": "r²SCAN", "program": "dft", "energy_above_hull_meV_per_atom": 6, "magnetic_order": "none"}, "notes_on_the_results": {"notes": ["Another cut of this face gives 1.07 J/m².", "The remaining notes are on the crystal's structure and ground state.", "The crystal lies 6 meV per atom above another structure of this formula, one from Alexandria in space group P6_3/mmc."]}, "run_times": {"this_property": ["The learned potential PET-OMat, first guess at the structure, which DFT may not use (4 atoms): 9 s on 4 vCPUs (AMD EPYC).", "The learned potential PET-OMat, screening and relaxations of candidate slabs, 3 runs (at most 112 atoms): from 24 s (1 face) to 77 s (13 faces) on 16 vCPUs (AMD EPYC), summing to 2.3 min.", "r²SCAN relaxation in a fixed cell, 4 runs (cell with vacuum): from 15 s (24 atoms, 50 k-points, 4 steps) to 1.8 min (40 atoms, 30 k-points, 6 steps) on 16 vCPUs, summing to 3.4 min.", "r²SCAN single point, 6 runs: from 33 s (8 atoms, 1,260 k-points) to 97 s (40 atoms, 63 k-points, cell with vacuum) on 16 vCPUs, summing to 5.5 min.", "r²SCAN single point, 2 runs (4 atoms): 1.8 min (2,352 k-points) and 2.9 min (3,920 k-points) on 4 vCPUs (Intel Xeon).", "Together these used 3.3 vCPU-hours.", "These runs were for 4 cuts of its faces together."]}}